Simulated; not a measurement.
{"formula": "C21H14BrClN2", "space_group": "P-1", "property": "point defect", "of": {"defect": "F on Cl's site"}, "method": {"name": "HSE06 supercell at one k-point, with the atoms held where r²SCAN+rVV10 left them after a search in PBEsol, and corrected for its size", "program": "VASP 6.6.1, with our DFT code for the band gap and the permittivities, and pydefect 0.10.1 for the correction"}, "notes": ["Charges from +2 to −2 were calculated, in a supercell of 156 atoms whose images lie 10.3 Å apart. There, at one mean-value k-point, away from Γ, VASP relaxed 16 defect structures with PBEsol, and then, with r²SCAN+rVV10, the best at each charge that the defect held. A relaxation stops, often at its first step in the second functional, once it is predicted to gain under 4 meV more in the first or 8 meV in the second, and that gain is counted. One that runs out of steps may have up to 50 meV left. The size correction (after Kumagai and Oba) uses a static permittivity of 2.6 to 4.2 by axis.", "VASP then ran HSE06 on one of the defect's structures and on the perfect cell, with the atoms held. Those are the states that were stable in r²SCAN or might become so, and the hybrid hasn't tested any other charge. The valence-band top is the perfect cell's highest level, moved by r²SCAN's step from its k-point to the true top, and the gap of 4.0 eV is HSE06's by our DFT code.", "An electron that might trap itself beside it wasn't sought. Only the nearest neighbours are listed, so longer bonds may be left out.", "The remaining notes are on the crystal's structure and ground state.", "In a crystal of molecules, the gap in r²SCAN+rVV10 was typically 35 to 45% narrower than by G₀W₀ in our tests."], "caution": "Some of these results are doubtful; see the notes after them.", "values": {"host_band_gap_eV": 4.02, "stable_charges": [0], "transition_levels": []}, "structure": {"cell": {"a": 5.809, "b": 8.802, "c": 16.182, "alpha": 85.43, "beta": 85.9, "gamma": 87.03}, "sites": [["C", "2i", 0.0049, 0.2645, 0.3325], ["C", "2i", 0.026, 0.6347, 0.2248], ["C", "2i", 0.0442, 0.0752, 0.851], ["C", "2i", 0.0648, 0.6368, 0.7327], ["C", "2i", 0.1664, 0.8447, 0.1353], ["C", "2i", 0.1757, 0.3395, 0.3689], ["C", "2i", 0.1865, 0.2877, 0.762], ["C", "2i", 0.19, 0.6022, 0.8778], ["C", "2i", 0.2029, 0.6991, 0.1734], ["C", "2i", 0.2205, 0.142, 0.8], ["C", "2i", 0.2253, 0.6608, 0.7952], ["C", "2i", 0.2276, 0.1691, 0.4968], ["C", "2i", 0.3092, 0.2844, 0.4392], ["C", "2i", 0.3352, 0.6365, 0.9375], ["C", "2i", 0.3536, 0.1161, 0.5635], ["C", "2i", 0.352, 0.7053, 0.4825], ["C", "2i", 0.413, 0.7529, 0.7735], ["C", "2i", 0.4392, 0.2132, 0.1676], ["C", "2i", 0.4362, 0.8213, 0.4272], ["C", "2i", 0.4813, 0.2709, 0.0858], ["C", "2i", 0.4795, 0.6538, 0.5493], ["H", "2i", 0.0509, 0.8496, 0.6519], ["H", "2i", 0.0446, 0.5322, 0.8965], ["H", "2i", 0.0719, 0.9614, 0.8807], ["H", "2i", 0.0626, 0.1214, 0.4896], ["H", "2i", 0.1906, 0.6555, 0.4728], ["H", "2i", 0.3028, 0.8957, 0.0947], ["H", "2i", 0.3031, 0.5937, 1.0017], ["H", "2i", 0.322, 0.3402, 0.7215], ["H", "2i", 0.2911, 0.0265, 0.6079], ["H", "2i", 0.2942, 0.1422, 0.1853], ["H", "2i", 0.3671, 0.636, 0.1644], ["H", "2i", 0.3851, 0.0808, 0.7896], ["H", "2i", 0.4154, 0.564, 0.5932], ["H", "2i", 0.4448, 0.7981, 0.7097], ["N", "2i", 0.0638, 0.4891, 0.2677], ["N", "2i", 0.2101, 0.4768, 0.3294], ["Br", "2i", 0.2896, 0.2184, 0.0029], ["Cl", "2i", 0.2735, 0.8916, 0.3454]], "relaxed_in": "r²SCAN+rVV10", "starting_structure": "a measured one from the Crystallography Open Database"}, "ground_state": {"method": "r²SCAN+rVV10", "program": "our DFT code", "energy_above_hull_meV_per_atom": 283, "magnetic_order": "none"}, "notes_on_the_results": {"notes": ["The defect is neutral at every Fermi level, with no level found in the gap. No positive state was found to be stable in the gap. No negative state was found to be stable in the gap.", "Counting from the valence-band top, the study from r²SCAN+rVV10's energies, in the same gap, has no level in the gap.", "At a charge of 0, it has 1 C at 1.37 Å, where Cl had 1 C at 1.74 Å, and lies 0.4 Å off the site.", "HSE06 often makes so wide a gap too narrow, by a few tenths of an eV or, in the widest, by over 2 eV, so levels may lie further from one edge or both than is given, and one just inside the true gap may be missed.", "The remaining notes are on the crystal's structure and ground state.", "Its volume ends 7% smaller than in the measured structure from which it began. The calculation leaves out thermal and zero-point expansion."], "on_the_method": {"known_error": "This sort of defect wasn't checked systematically, but donors' levels deeper than 0.1 eV were 0.3 eV from measured ones on average, and anion vacancies' 0.5 eV."}}, "run_times": {"this_property": ["Our DFT code, r²SCAN single point, 2 runs (78 atoms): 12 s (12 k-points) and 40 s (56 k-points) on 16 vCPUs (Intel Xeon).", "Our DFT code, r²SCAN single point with band energies, 4 runs (78 atoms): from 16 s (24 k-points, bands at 4 k-points) to 74 s (12 k-points, bands at 59 k-points) on 16 vCPUs (Intel Xeon), summing to 2.6 min.", "Our DFT code, HSE06 single point with band energies (78 atoms, 8 k-points, bands at 4 k-points): 5.5 min on 32 vCPUs (Intel Xeon).", "Our DFT code, r²SCAN DFPT Γ-point phonons, permittivity and Born charges with their ground state (78 atoms, 12 k-points, further k-points of its own for the field's response): 4.8 min on 16 vCPUs (Intel Xeon).", "pydefect, finite-size charge corrections, 15 runs: 2 to 4 s each on 4 vCPUs, summing to 35 s.", "Its runs, timed or not, include those on the perfect crystal, and the semilocal search for the defect's structures."]}}